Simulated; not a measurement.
{"formula": "ZnCo2O4", "space_group": "Fd-3m", "property": "the electronic and static permittivities, Born charges and optical vibrations at Γ", "method": {"name": "the dielectric response, starting from the crystal as relaxed in r²SCANh", "program": "our DFT code", "run_in": "r²SCANh", "as_run": ["Our DFT code calculated the response to a field and the vibrations at Γ by perturbation theory in r²SCANh, for the relaxed crystal. The force constants come from a coarser k-mesh than usual, and are corrected by the change that r²SCAN shows between the two."], "by_quantity": ["birefringence: r²SCANh, of the electrons alone, at long wavelengths; in size", "refractive index: r²SCANh, of the electrons alone, at long wavelengths"], "in_general": "Perturbation theory gives the electronic permittivity and, except in most magnets, the Born charges. Where it can't take the ground state's functional, another stands in. Harmonic vibrations give the ions' part. Against measurements, r²SCAN's electronic permittivity was typically 5% off (HSE06's 2%), at worst 31% high or 66% low, and the top frequency 3%. Across 120 crystals, r²SCAN's static permittivity was typically 4% off below 20, and 21% above. Our DFT code gives the electrons' response and force constants. A repeat uses VASP. Our own scripts take slopes where runs give only forces or Berry phases, impose symmetry and sum rules, find the modes, and apply Gonze and Lee's formulas."}, "notes": ["Our DFT code calculated the response to a field and the vibrations at Γ by perturbation theory in r²SCANh, for the relaxed crystal. The force constants come from a coarser k-mesh than usual, and are corrected by the change that r²SCAN shows between the two."], "values": {"electronic_permittivity": 5.6, "static_permittivity": 8.7, "refractive_index": 2.367, "birefringence": 0, "lowest_optical_vibration_at_Γ_in_cm⁻¹": 190, "highest_vibration_at_Γ_without_the_longitudinal_shift_in_cm⁻¹": 748, "highest_vibration_at_Γ_with_the_longitudinal_shift_in_cm⁻¹": 748}, "structure": {"origin_choice": 2, "cell": {"a": 8.038}, "sites": [["Zn", "8a", 0.125, 0.125, 0.125], ["Co", "16d", 0.5, 0.5, 0.5], ["O", "32e", 0.2642, 0.2642, 0.2642]], "relaxed_in": "r²SCANh", "starting_structure": "a calculated one from the Materials Project"}, "notes_on_the_results": {"notes": ["Electronic permittivity ε∞, with the ions held: 5.60. Well below the gap and above the vibrations, the mean gives a refractive index of 2.367.", "Born charges in e, as means over directions: Zn +2.27, Co +2.42 (principal values +1.73, +1.73 and +3.78), O −1.77.", "Static permittivity, with the ions free and the cell held: 8.67. Of the 3.07 that the ions add to the mean, 1.66 comes from the vibration at 588 cm⁻¹ (kinetic energy 71% O and 29% Co), 0.80 from that at 208 cm⁻¹ (64% Zn, 26% Co and 11% O) and 0.40 from that at 688 cm⁻¹ (83% O and 15% Co). The polar vibrations' mean frequency, weighted by what each adds and taken over inverse squares, is 347 cm⁻¹.", "Optical vibrations at Γ, without the longitudinal shift, in cm⁻¹: 190 (×3), 208* (×3), 252 (×3), 382 (×2), 404* (×3), 486 (×3), 495, 521 (×2), 545 (×3), 546 (×2), 553 (×3), 588* (×3), 656 (×3), 688* (×3), 720, 748. Those marked * are infrared-active. The lowest one's kinetic energy is 95% Zn, and the highest one's 100% O. With the field that a long polar wave brings, the polar vibrations reach 739 cm⁻¹ at most, so the highest frequency is still the 748 of one that isn't polar."]}, "run_times": {"this_calculation": ["Our DFT code, r²SCANh DFPT Γ-point phonons with their ground state (14 atoms, 4×4×4 k-mesh): 8.1 min on 16 vCPUs (Intel Xeon).", "Our DFT code, r²SCAN DFPT Γ-point phonons with their ground state (14 atoms, 4×4×4 k-mesh): 27 s on 4 vCPUs (AMD EPYC).", "Our DFT code, r²SCAN DFPT Γ-point phonons with their ground state (14 atoms, 5×5×5 k-mesh): 21 s on 16 vCPUs (Intel Xeon).", "Our DFT code, r²SCANh single point (14 atoms, 3×3×3 k-mesh): 5 s on 16 vCPUs (AMD EPYC).", "Our DFT code, r²SCANh DFPT permittivity and Born charges with their ground state (14 atoms, 3×3×3 k-mesh): 26 s on 16 vCPUs (AMD EPYC).", "Together these used 2.4 vCPU-hours."]}}